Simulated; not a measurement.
{"formula": "LaPd4Ge", "space_group": "Cmmm", "property": "electric field gradients and quadrupole couplings", "method": {"name": "r²SCAN", "program": "our DFT code", "known_error": "In our tests on 74 crystals, 83 quadrupole couplings of various elements lay typically 10% from the measured ones, and within 25% four times in five, though small ones can be far off."}, "notes": ["The gradients are for atoms at rest. Vzz is the tensor's principal value of largest size. A coupling is the size of eQVzz/h, for the isotope's tabulated quadrupole moment Q (Stone, IAEA, INDC(NDS)-0833, 2021). A site's number counts its element's sites in the structure's order."], "caution": "Some of these results are doubtful; see the notes after them.", "values": {"sites": {"La": {"Vzz_1e21_V_per_m2": 9.0, "asymmetry": 0.17, "Vzz_axis": "along c", "isotope": "139La", "quadrupole_coupling_size_MHz": 44.8, "highest_NQR_line_MHz": 9.58}, "Pd1": {"Vzz_1e21_V_per_m2": 7.59, "asymmetry": 0.38, "isotope": "105Pd", "quadrupole_coupling_size_MHz": 121, "highest_NQR_line_MHz": 35.4}, "Pd2": {"Vzz_1e21_V_per_m2": -6.98, "asymmetry": 0.02, "isotope": "105Pd", "quadrupole_coupling_size_MHz": 111, "highest_NQR_line_MHz": 33.4}, "Ge": {"Vzz_1e21_V_per_m2": -4.21, "asymmetry": 0.29, "isotope": "73Ge", "quadrupole_coupling_size_MHz": 20.0, "highest_NQR_line_MHz": 3.3}}}, "structure": {"cell": {"a": 5.622, "b": 8.681, "c": 4.461}, "sites": [["La", "2a", 0, 0, 0], ["Pd", "4f", 0.25, 0.25, 0.5], ["Pd", "4i", 0, 0.3397, 0], ["Ge", "2c", 0.5, 0, 0.5]], "relaxed_in": "r²SCAN", "starting_structure": "a guess, made by putting other elements into another crystal's structure, and relaxing or resizing it with learned potentials"}, "ground_state": {"method": "r²SCAN", "program": "our DFT code", "energy_above_hull_meV_per_atom": 0, "magnetic_order": "none"}, "notes_on_the_results": {"notes": ["The gradient at Pd1 and Pd2 is what is left of large parts that cancel. In our repeats of gradients over 0.3 × 10²¹ V/m² that passed our other checks, our DFT code's and VASP's sizes differed by over a quarter at 3 of 36 sites of Pd and 12 of 55 of Pt.", "At Pd1, Pd2 and Ge, a coarser mesh of k-points may change the gradient by up to a quarter, or by 0.04 × 10²¹ V/m² where it is small."]}, "run_times": {"this_property": ["Our DFT code, r²SCAN single point with electric field gradients (6 atoms, 3,840 k-points): 16 s on 16 vCPUs (AMD EPYC).", "Our DFT code, r²SCAN single point with electric field gradients (6 atoms, 1,728 k-points): 39 s on 4 vCPUs (AMD EPYC).", "Together these used 6.9 vCPU-minutes."]}}